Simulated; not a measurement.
{"formula": "ZnBr2", "space_group": "I4_1/acd", "property": "point defect", "of": {"defect": "interstitial Zn"}, "method": {"name": "HSE06 supercell at one k-point, with the atoms held where r²SCAN+rVV10 left them after a search in PBEsol, and corrected for its size", "program": "VASP 6.6.1, with our DFT code for the band gap and the permittivities, and pydefect 0.10.1 for the correction"}, "notes": ["Charges from +2 to 0 were calculated, in a supercell of 48 atoms whose images lie 11.2 Å apart. There, at one mean-value k-point, away from Γ, VASP relaxed nine defect structures with PBEsol, and then, with r²SCAN+rVV10, the best at each charge that the defect held. A relaxation stops, often at its first step in the second functional, once it is predicted to gain under 4 meV more in the first or 8 meV in the second, and that gain is counted. One that runs out of steps may have up to 50 meV left. The size correction (after Kumagai and Oba) uses a static permittivity of 4.9 to 5.4 by axis.", "Each charge's spin was chosen at a k-point that splits degenerate levels, and in PBEsol unless another came close there, so a higher one may be the true one. Only its likeliest places were calculated, so a lower one may have been missed. Only the nearest neighbours are listed, so longer bonds may be left out.", "The remaining notes are on the crystal's structure and ground state.", "The gap of a halide in r²SCAN+rVV10 is typically 25 to 35% too narrow, by our tests."], "caution": "Some of these results are doubtful; see the notes after them.", "values": {"host_band_gap_eV": 4.51, "stable_charges": [2, 1, 0], "further_charges_may_be_stable": true, "transition_levels": [{"charges": "+2/+1", "above_valence_band_eV": 2.5, "below_conduction_band_eV": 2.01}, {"charges": "+1/0", "above_valence_band_eV": 2.72, "below_conduction_band_eV": 1.79}]}, "structure": {"origin_choice": 2, "cell": {"a": 11.204, "c": 21.837}, "sites": [["Zn", "32g", 0.1159, 0.1244, 0.3128], ["Br", "16d", 0, 0.25, 0.0042], ["Br", "16e", 0.2429, 0, 0.25], ["Br", "32g", 0.0082, -0.0015, 0.8755]], "relaxed_in": "r²SCAN+rVV10", "starting_structure": "a measured one from the Crystallography Open Database"}, "ground_state": {"method": "r²SCAN+rVV10", "program": "our DFT code", "energy_above_hull_meV_per_atom": 0, "magnetic_order": "none"}, "notes_on_the_results": {"notes": ["VASP then ran HSE06 on three of the defect's structures and on the perfect cell, with the atoms held. Those are the states that were stable in r²SCAN or might become so, and the hybrid hasn't tested any other charge. The valence-band top is the perfect cell's highest level, moved by r²SCAN's step from its k-point to the true top, and the gap of 4.5 eV is HSE06's by our DFT code.", "As the Fermi level rises through the gap, the defect's charge goes from +2 to +1, then 0. (+2/+1) lies 2.50 eV above the valence-band top and 2.01 eV below the conduction-band bottom. (+1/0) lies 2.72 eV above the valence-band top and 1.79 eV below the conduction-band bottom. No negative state was found to be stable in the gap.", "Counting from the valence-band top, the study from r²SCAN+rVV10's energies, in the same gap, has (+2/+1) at 2.37 eV; (+1/0) at 2.60 eV.", "At a charge of +2, it has 5 Br at 2.39 to 2.73 Å. At a charge of +1, with one unpaired electron and 50% of the atoms' spin on one Zn, it has 5 Br at 2.48 to 2.95 Å and 2 Zn at 2.80 to 2.93 Å. At a charge of 0, it has 2 Zn at 2.46 to 2.59 Å and 2 Br at 2.55 to 2.97 Å.", "No run was made at a negative charge, since the search stops where PBEsol shows no level of the defect's own for more electrons, so such a state isn't ruled out.", "The charge +1 is stable by only 0.11 eV, which is within this method's error, so it may not be stable at all. HSE06 often makes so wide a gap too narrow, by a few tenths of an eV or, in the widest, by over 2 eV, so levels may lie further from one edge or both than is given, and one just inside the true gap may be missed.", "Another form of this crystal is 1 meV per atom lower, so this one may be unstable to a distortion that this supercell can't hold."], "on_the_method": {"known_error": "This sort of defect wasn't checked systematically, but donors' levels deeper than 0.1 eV were 0.3 eV from measured ones on average, and anion vacancies' 0.5 eV."}}, "run_times": {"this_property": ["Our DFT code, r²SCAN single point (48 atoms, 2×2×2 k-mesh): 24 s on 4 vCPUs (AMD EPYC).", "Our DFT code, r²SCAN single point (48 atoms, 32 k-points): 14 s on 16 vCPUs (AMD EPYC).", "Our DFT code, r²SCAN single point with band energies, 3 runs (48 atoms): from 7 s (2×2×2 k-mesh, bands at 3 k-points) to 24 s (2×2×2 k-mesh, bands at 20 k-points) on 16 vCPUs (AMD EPYC), summing to 40 s.", "Our DFT code, HSE06 single point (48 atoms, 9 k-points): 2.9 min on 32 vCPUs (Intel Xeon).", "Our DFT code, r²SCAN DFPT Γ-point phonons, permittivity and Born charges with their ground state (48 atoms, 2×2×2 k-mesh, further k-points of its own for the field's response): 82 s on 16 vCPUs (AMD EPYC).", "pydefect, finite-size charge corrections, 10 runs: 2 to 3 s each on 4 vCPUs, summing to 21 s.", "Its runs, timed or not, include those on the perfect crystal, and the semilocal search for the defect's structures."]}}